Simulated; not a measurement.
{"formula": "C13H9NO4", "space_group": "P-1", "property": "effective masses", "method": {"name": "r²SCAN+rVV10 without spin–orbit coupling or phonons, as the bare bands' conductivity masses, averaged over each edge's carriers at 300 K", "program": "The DFT code and BoltzTraP2 26.3.1"}, "notes": ["A carrier's mass is the harmonic mean over directions.", "The distance to the next band is the least at one k-point, among the states within 0.1 eV of the edge.", "A density-of-states mass gives the effective density of states at 300 K, and can lie under the conductivity mass where a band isn't parabolic.", "Values are capped at 50 mₑ. A heavier mass is only rough, and the interpolation's noise can make it far too light.", "Coordinates of k are in the reciprocal axes of the conventional cell."], "caution": "The crystal's structure or ground state is in some doubt; see the notes after the results.", "values": {"electron_mass_mₑ": 27, "electron_masses_by_direction_mₑ": {"at 26° from [101]": 17, "at 11° from [11−1]": 26, "at 14° from [1−1−1]": "over 50"}, "electron_density_of_states_mass_mₑ": 15, "effective_density_of_conduction_states_at_300_K_per_cm3": 1.5e+21, "conduction_bottom_at": "zone-boundary point k = (0, 0, 0.5)", "distance_to_the_next_conduction_band_eV": 0.0, "hole_mass_mₑ": 3.8, "hole_masses_by_direction_mₑ": {"at 4° from a": 1.5, "at 17° from c": 8.8, "at 9° from the normal to the ac plane": 42}, "hole_density_of_states_mass_mₑ": 5.7, "effective_density_of_valence_states_at_300_K_per_cm3": 3.4e+20, "valence_top_at": "zone-boundary point k = (0.5, 0, 0.5)", "distance_to_the_next_valence_band_eV": 0.12}, "structure": {"cell": {"a": 6.867, "b": 8.591, "c": 9.353, "alpha": 68.68, "beta": 79.23, "gamma": 75.98}, "sites": [["C", "2i", 0.0145, 0.3533, 0.2248], ["C", "2i", 0.0164, 0.7728, 0.4527], ["C", "2i", 0.0303, 0.8393, 0.2908], ["C", "2i", 0.1354, 0.3237, 0.4618], ["C", "2i", 0.1355, 0.7384, 0.6934], ["C", "2i", 0.1493, 0.3841, 0.3017], ["C", "2i", 0.1544, 0.8053, 0.5283], ["C", "2i", 0.1708, 0.9369, 0.2049], ["C", "2i", 0.2356, 0.29, 0.7041], ["C", "2i", 0.2613, 0.3551, 0.5482], ["C", "2i", 0.2691, 0.6997, 0.9227], ["C", "2i", 0.2998, 0.9035, 0.4405], ["C", "2i", 0.3056, 0.9685, 0.2821], ["H", "2i", 0.0327, 0.3964, 0.1001], ["H", "2i", 0.1244, 0.7439, 0.9813], ["H", "2i", 0.1755, 0.9899, 0.0803], ["H", "2i", 0.2665, 0.4553, 0.2371], ["H", "2i", 0.2995, 0.5609, 0.9561], ["H", "2i", 0.3758, 0.4314, 0.4919], ["H", "2i", 0.3904, 0.74, 0.952], ["H", "2i", 0.4046, 0.9271, 0.4996], ["H", "2i", 0.4151, 0.0467, 0.2144], ["O", "2i", 0.1007, 0.1903, 0.7882], ["O", "2i", 0.2696, 0.7739, 0.7587], ["O", "2i", 0.3158, 0.2562, 0.9403], ["O", "2i", 0.4779, 0.4129, 0.7356], ["N", "2i", 0.35, 0.3214, 0.7982]], "relaxed_in": "r²SCAN+rVV10", "starting_structure": "a measured one from the Crystallography Open Database"}, "ground_state": {"method": "r²SCAN+rVV10", "program": "dft", "energy_above_hull_meV_per_atom": 372, "magnetic_order": "none"}, "notes_on_the_results": {"notes": ["Electrons, whose edge lies at the zone-boundary point k = (0, 0, 0.5): 16.9 mₑ at 26° from [101], 26.3 at 11° from [11−1] and 72 at 14° from [1−1−1], with a harmonic mean of 27.0. Their density-of-states mass, with all bands and valleys, is 15.2 mₑ. At the edge's own wavevector, the next band lies 0.09 eV higher. Among the states within 0.1 eV of the edge, that vertical distance falls to zero.", "The remaining notes are on the crystal's structure and ground state.", "Its volume ends 7% smaller than in the measured structure from which it began. The calculation leaves out thermal and zero-point expansion.", "In our tests on crystals of molecules, so narrow a gap in r²SCAN+rVV10 was typically 25 to 40% narrower than HSE06's, which may itself be too narrow."], "on_the_method": {"known_error": "We have no test on crystals of molecules or on bands as narrow as its electrons' and holes', whose masses depend strongly on the functional, and whose real carriers often hop as small polarons."}}, "run_times": {"this_property": ["r²SCAN+rVV10 single point with band energies, 6 runs (54 atoms, 24 k-points): from 8 s (bands at 2 k-points) to 57 s (bands at 320 k-points) on 16 vCPUs, summing to 3.3 min.", "BoltzTraP2, band interpolation and Boltzmann transport (54 atoms, 4 bands, 392 irreducible k-points): 5 s on 4 vCPUs (Intel Xeon).", "Together these used 53 vCPU-minutes."]}}